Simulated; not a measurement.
{"formula": "NaCuZrS3", "space_group": "Cmcm", "property": "doping limits", "method": {"name": "r²SCAN supercells of the charged native defects, at one k-point, corrected for their size, and set against HSE06's band edges", "program": "VASP 6.6.1, with our DFT code for the band edges and the permittivity, and pydefect 0.10.1 for the correction", "known_error": "Where two crystals' limits differed by 0.75 eV or more, the one with the lower value had reached the higher measured carrier density in 26 of 26 p-type pairs, mostly against three oxides, and 36 of 47 n-type ones, and in wide gaps the limits can be too hopeful by 0.7 eV or more."}, "notes": ["The limits are from vacancies of Na, Cu, Zr and S; interstitial Na, Cu, Zr and S; the antisites S on Na, S on Cu, S on Zr, Na on S, Cu on S, Zr on S, Zr on Na, Zr on Cu, Na on Zr and Cu on Zr. Net charges are in brackets, with any spin. With its electrons paired, each is taken at its usual charges, or, if it has none, at growing charges of both signs, up to one that is too great for it, and beyond 4 only as far as its ions' full charges lead. Unpaired electrons are tried where one of those states has a level for them. A listed state needn't be the defect's stable one anywhere in the gap, and at a high charge may include carriers that the host traps beside it. The supercell has 60 atoms, and its images lie 9.8 Å apart. There, at one mean-value k-point, away from Γ, VASP relaxed 111 defect structures with PBEsol, and then, with r²SCAN, each defect's best at each charge that it held. A relaxation stops, often at its first step in the second functional, once it is predicted to gain under 4 meV more in the first or 8 meV in the second, and that gain is counted. One that runs out of steps may have up to 50 meV left. The size correction (after Kumagai and Oba) uses a static permittivity of 10 to 69 by axis.", "A limit is the Fermi level at which the first of these native defects costs nothing, and says nothing of whether a dopant dissolves or is shallow.", "The remaining notes are on the crystal's structure and ground state.", "r²SCAN puts Cu's and Ag's filled d levels too high, so such a compound's gap is typically 0.6 to 1.1 eV too narrow, and can close."], "structure": {"cell": {"a": 3.704, "b": 12.969, "c": 9.782}, "sites": [["Na", "4c", 0, 0.2501, 0.25], ["Cu", "4c", 0, 0.5302, 0.25], ["Zr", "4a", 0, 0, 0], ["S", "4c", 0, 0.9229, 0.25], ["S", "8f", 0, 0.3693, 0.5604]], "relaxed_in": "r²SCAN", "starting_structure": "a calculated one from the Materials Project"}, "values": {"host_band_gap_eV": 1.4, "p_type_limit_above_valence_band_eV": 0.0, "n_type_limit_below_conduction_band_eV": 0.09, "growth_for_these_limits": "the best for each doping", "are_only_lower_bounds": true}, "ground_state": {"method": "r²SCAN", "program": "our DFT code", "energy_above_hull_meV_per_atom": 0, "magnetic_order": "none"}, "notes_on_the_results": {"notes": ["Aligned by the mean electrostatic potential, HSE06's valence-band top lies 0.52 eV below r²SCAN's, and its conduction-band bottom 0.09 eV above r²SCAN's, whose gap is 0.79 eV with the supercell's settings. The chemical potentials are bounded by the crystal's competing phases, calculated in our DFT code with r²SCAN at 0 K. Any lower form of its own formula is ignored.", "p-type limit: 0.00 eV, counted from the valence-band top into the gap. With the Fermi level there, interstitial Cu (+) costs nothing. By HSE06's edges that is too near the edge to tell whether p-type doping is hindered. This is in the growth that favours p-type doping most, with chemical potentials, counted from the elements at 0 K, of −2.32 eV for Na, −0.48 eV for Cu, −5.41 eV for Zr and −0.09 eV for S, in equilibrium with solid CuS from the Materials Project, solid ZrS₃ from the Materials Project and solid Na₂ZrS₃ from the Materials Project.", "In that growth, with the Fermi level at the valence-band top, the formation energies, in the order in which the donors would pin it, are 0.00 eV for interstitial Cu (+), 0.96 eV for Zr on Na (3+), 1.48 eV for Zr on Cu (3+), 1.18 eV for the S vacancy (2+), 2.54 eV for interstitial Zr (4+), 1.97 eV for Na on S (3+), 2.57 eV for S on Cu (3+), 0.87 eV for interstitial Na (+), 5.43 eV for Zr on S (6+), 1.95 eV for Zr on Na (2+, spin 1/2), 5.34 eV for Zr on S (5+, spin 1/2), 3.27 eV for interstitial Zr (3+, spin 1/2), 2.45 eV for Zr on Cu (2+, spin 1/2), 2.66 eV for Na on S (2+, spin 1/2), 5.46 eV for Zr on S (4+), 1.59 eV for S on Na (+), 1.88 eV for S on Cu (+), 5.97 eV for Zr on S (3+, spin 1/2), 3.21 eV for Cu on S (+), 6.79 eV for Zr on S (2+, spin 1), 3.46 eV for Na on S (+) and 8.12 eV for Zr on S (+, spin 1/2). Where a defect costs more at a greater charge, by these energies it never takes that charge with the Fermi level in the gap. Interstitial Cu (+) has 4 S at 2.21 to 2.47 Å.", "n-type limit: 0.09 eV, counted from the conduction-band bottom into the gap. With the Fermi level there, the Na vacancy (−) costs nothing. By HSE06's edges that is too near the edge to tell whether n-type doping is hindered. This is in the growth that favours n-type doping most, with chemical potentials, counted from the elements at 0 K, of −1.83 eV for Na, 0.00 eV for Cu, −3.28 eV for Zr and −1.12 eV for S, in equilibrium with elemental Cu, solid Na₂Cu₂Zr₃S₈ (structure by analogy) and solid Na₂ZrS₃ from the Materials Project.", "In that growth, with the Fermi level at the conduction-band bottom, the formation energies, in the order in which the acceptors would pin it, are −0.09 eV for the Na vacancy (−), 0.34 eV for Na on Zr (3−), 0.13 eV for the Cu vacancy (−), 1.01 eV for the Zr vacancy (4−), 0.91 eV for Cu on Zr (3−), 1.66 eV for the Zr vacancy (3−, spin 1/2), 2.81 eV for S on Zr (4−), 1.60 eV for Cu on Zr (2−, spin 1/2), 1.79 eV for Na on Zr (2−, spin 1/2), 3.33 eV for S on Zr (3−, spin 1/2), 2.71 eV for S on Na (2−, spin 1/2), 3.05 eV for interstitial S (2−), 4.05 eV for S on Zr (2−), 2.79 eV for S on Na (−), 6.86 eV for Zr on S (2−), 4.68 eV for S on Zr (−, spin 1/2) and 6.40 eV for Zr on S (−, spin 1/2). Where a defect costs more at a greater charge, by these energies it never takes that charge with the Fermi level in the gap. Around the Na vacancy (−), its 8 nearest S (at first 2.91 to 3.41 Å away) move about 0.05 Å outwards, and its 2 nearest Cu (at first 3.40 Å away) move by under 0.05 Å on average.", "S on Na (3+), S on Na (2+), S on Cu (2+), S on Zr (2+), S on Zr (+), Cu on S (3+) and Cu on S (2+) are left out, since each doesn't hold that charge here, and takes electrons from the valence band or from distant atoms. The S vacancy (2−), the S vacancy (−), interstitial S (−), S on Na (3−), S on Zr (6−), S on Zr (5−), Na on S (−), Cu on S (−), Zr on S (4−) and Zr on S (3−) are left out, since each doesn't hold that charge here, and gives electrons to the conduction band or to distant atoms. Whether a defect holds a charge was tested only in PBEsol or r²SCAN, so a state that is left out might be held with the Fermi level between r²SCAN's band edge and HSE06's. The p-type limit lies beyond r²SCAN's own band edge, so such a state could pin the Fermi level sooner. Cu on Na wasn't calculated, being neutral at the ions' usual charges. But such an added ion may take another charge, so a limit may be too hopeful. A hole or an electron in a wide orbital that is made of a band's own states is taken to move with that band's edge from r²SCAN to HSE06. The formation energies above include that change, which is 0.09 eV for Zr on S (+, spin 1/2), 0.09 eV for S on Na (2−, spin 1/2), 0.52 eV for Na on Zr (2−, spin 1/2), 0.17 eV for Zr on S (2−) and 0.09 eV for Zr on S (−, spin 1/2)."]}, "run_times": {"this_property": ["Our DFT code, r²SCAN single point (12 atoms, 48 k-points): 5 s on 4 vCPUs (AMD EPYC).", "Our DFT code, HSE06 single point with band energies (12 atoms, 96 k-points, bands at 1 k-point): 95 s on 16 vCPUs (AMD EPYC).", "Our DFT code, r²SCAN single point with band energies (12 atoms, 96 k-points, bands at 4 k-points): 12 s on 4 vCPUs (AMD EPYC).", "Our DFT code, r²SCAN DFPT Γ-point phonons, permittivity and Born charges with their ground state (12 atoms, 120 k-points, 675-point k-mesh for the density and further k-points of its own for the field's response): 2.2 min on 16 vCPUs (AMD EPYC).", "pydefect, finite-size charge corrections, 153 runs: 2 to 4 s each on 4 vCPUs, summing to 7.6 min.", "Its runs, timed or not, include those on the perfect crystal, and any on an element, but not those behind its hull of competing phases."]}}